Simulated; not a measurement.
{"formula": "Bi(SO3)F", "space_group": "P2_1/m", "property": "Seebeck coefficient against doping and temperature", "of": {"carriers": "electrons"}, "method": {"name": "Boltzmann equation at a constant relaxation time, on r²SCAN's bands with spin–orbit coupling", "program": "The DFT code and BoltzTraP2 26.3.1", "known_error": "In our only tests with gaps over 1 eV in r²SCAN, on three oxides and TiCoSb, whose gaps reach 2.2 eV, it fell short of all 14 measured coefficients, typically by a third."}, "notes": ["BoltzTraP2 interpolated the bands from 195 k-points that symmetry leaves distinct, and misses further points near the edges by about 1 meV.", "Each mass is that of one parabolic band with as many electrons and the same conductivity or Seebeck coefficient.", "The values without an axis are for grains of all orientations side by side. In so low a symmetry the axes are the conductivity's principal ones, which are found anew at each doping and temperature.", "While one sign of carrier conducts, the coefficient depends on how the relaxation time changes with energy, and not on its length. The second set of values has scattering in proportion to the density of states, which in doped crystals missed measurements by more, nearly always falling short, and sometimes had the wrong sign.", "Doping only moves the Fermi level in the static crystal's bands, which is crude at 10²¹ per cm³. Phonon drag and polarons are left out, and whether the crystal can be so doped or so heated isn't calculated.", "The remaining notes are on the crystal's structure and ground state.", "With spin–orbit coupling a gap in r²SCAN is usually too narrow, so it needn't be nearer the real one than the gap without."], "caution": "Some of these results are doubtful; see the notes after them.", "values": {"net_doping_per_cm3": [1e+18, 1e+19, 1e+20, 1e+21], "seebeck_coefficient_microvolt_per_K": {"300 K": [-587, -389, -196, -65], "600 K": [-676, -478, -284, -118], "900 K": [-731, -533, -336, -155]}, "seebeck_coefficient_with_scattering_by_density_of_states_microvolt_per_K": {"300 K": [-557, -359, -166, -30], "600 K": [-631, -433, -238, -80], "900 K": [-686, -488, -292, -123]}, "seebeck_coefficient_by_axis_microvolt_per_K": {"best conducting": {"300 K": [-586, -389, -197, -75], "600 K": [-687, -489, -295, -134], "900 K": [-748, -549, -353, -172]}, "second": {"300 K": [-593, -395, -198, -50], "600 K": [-664, -466, -269, -87], "900 K": [-702, -504, -306, -114]}, "third": {"300 K": [-579, -380, -186, -34], "600 K": [-648, -450, -253, -69], "900 K": [-686, -487, -290, -99]}}, "conductivity_over_relaxation_time_1e18_per_ohm_m_s": {"300 K": [0.022, 0.22, 2.1, 18], "600 K": [0.019, 0.19, 1.9, 17], "900 K": [0.018, 0.18, 1.8, 17]}, "conductivity_over_relaxation_time_by_axis_1e18_per_ohm_m_s": {"best conducting": {"300 K": [0.04, 0.4, 3.8, 35], "600 K": [0.037, 0.37, 3.7, 36], "900 K": [0.037, 0.37, 3.7, 37]}, "second": {"300 K": [0.016, 0.16, 1.5, 12], "600 K": [0.014, 0.14, 1.3, 11], "900 K": [0.011, 0.11, 1.1, 9.1]}, "third": {"300 K": [0.01, 0.099, 0.94, 5.9], "600 K": [0.0077, 0.077, 0.74, 5.0], "900 K": [0.006, 0.06, 0.58, 4.2]}}, "fermi_level_above_the_conduction_band_bottom_eV": {"300 K": [-0.12, -0.06, 0.01, 0.15], "600 K": [-0.29, -0.17, -0.04, 0.14], "900 K": [-0.48, -0.3, -0.12, 0.11]}, "conductivity_mass_in_electron_masses": {"300 K": [1.3, 1.3, 1.3, 1.6], "600 K": [1.4, 1.5, 1.5, 1.6], "900 K": [1.6, 1.6, 1.6, 1.7]}, "seebeck_mass_in_electron_masses": {"300 K": [2.1, 2.1, 2.0, 2.2], "600 K": [2.1, 2.1, 2.1, 2.2], "900 K": [2.1, 2.1, 2.1, 2.1]}, "highest_power_factor_over_relaxation_time_1e10_W_per_m_K2_s": {"300 K": 8.4, "600 K": 24, "900 K": 40}, "doping_at_that_power_factor_per_cm3": {"300 K": 2e+20, "600 K": 8e+20, "900 K": 1e+21}, "seebeck_coefficient_at_that_power_factor_microvolt_per_K": {"300 K": -155, "600 K": -129, "900 K": -155}, "gap_of_these_bands_eV": 2.76}, "structure": {"cell": {"a": 4.555, "b": 7.05, "c": 6.488, "beta": 89.46}, "sites": [["Bi", "2e", 0.0908, 0.25, 0.1566], ["S", "2e", 0.8598, 0.25, 0.6674], ["O", "2e", 0.1033, 0.25, 0.5039], ["O", "4f", 0.0569, 0.5838, 0.1866], ["F", "2e", 0.6208, 0.25, 0.1953]], "relaxed_in": "r²SCAN", "starting_structure": "a calculated one, made by putting other elements into a structure from the Materials Project or the Crystallography Open Database and relaxing it with the learned potential PET-OMat"}, "ground_state": {"method": "r²SCAN", "program": "dft", "energy_above_hull_meV_per_atom": 105, "magnetic_order": "none"}, "notes_on_the_results": {"notes": ["The bands have a gap of 2.76 eV, against a gap of 3.83 eV without spin–orbit coupling.", "Within 0.3 eV of their bottom, the conduction bands have minima at a point near k = (0.45, 0.45, 0.38) (2 valleys) and at the zone-boundary point k = (0.5, 0, 0.5) (one valley, 0.28 eV higher). Here k is in the reciprocal axes of the conventional cell. Valleys with a barrier of under 15 meV between them count as one.", "The highest power factor is sought among the dopings of 10¹⁷ to 10²¹ per cm³ that give the coefficient the carriers' own sign, and leave the Fermi level within 0.5 eV of the gap. At 900 K it is still rising at one of those limits.", "The remaining notes are on the crystal's structure and ground state.", "Without spin–orbit coupling, a wide gap in r²SCAN of an oxide of Bi is typically within about 10% of the measured edge of absorption."]}, "run_times": {"this_property": ["r²SCAN+SOC single point with band energies, 3 runs (12 atoms, 48 k-points): from 11 s (bands at 17 k-points) to 24 s (bands at 63 k-points) on 16 vCPUs, summing to 53 s.", "BoltzTraP2, band interpolation and Boltzmann transport (12 atoms, 6 bands, 195 irreducible k-points): 4 s on 4 vCPUs (Intel Xeon).", "BoltzTraP2, band interpolation and search for valleys (12 atoms, 6 bands, 195 irreducible k-points): 3 s on 4 vCPUs (Intel Xeon).", "Together these used 15 vCPU-minutes."]}}